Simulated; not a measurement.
{"subject": "a clean grain boundary", "material": "Cu (fcc)", "boundary": "Σ29 (423)[11-2] symmetric tilt boundary", "method": "Plane-wave PAW DFT in our DFT code, at 0 K, without vibrations or spin–orbit coupling. The cell is a periodic bicrystal of 72 atoms, with two equivalent boundaries about 12 Å apart. r²SCAN relaxed its atoms (to 0.01 eV/Å, from a shaken start in place of the program's test for saddles) and its third vector, with the other two held at r²SCAN's bulk lattice. The boundary's energy is the bicrystal's excess over the perfect crystal, on the same k-points in the plane. The work of separation is the energy to part one boundary into two faces in the same repeat, so it has no plastic work and no larger reconstruction. The faces are as the cut leaves them, and may keep part of the boundary. r²SCAN relaxed the faces on a coarser mesh, and their energy is on the bicrystal's. The values in PBEsol and RPBE are single points on r²SCAN's structures, scaled evenly to each method's own bulk volume. The bicrystal's mesh has 96 k-points, a Gaussian smearing of 0.15 eV is extrapolated to none, and the smooth cutoff's middle is 450 eV in r²SCAN, 450 eV in PBEsol and 450 eV in RPBE. The search for lower electronic states was on for these energies.", "search": "Potentials only proposed the structures. 1,252 trials, many with annealing, varied the grains' slide and the boundary's number of atoms, in repeats of up to 2 coincidence cells. Most ran on the learned potential NEP89, and the learned potential PET-MAD ranked the best. The first two searches, which were independent, ended on the same energy. r²SCAN relaxed 5 candidates, and this is the lowest that ended soundly, or the simplest within 0.003 J/m² plus 0.7% of it. The cut is the weakest that the potential found among 61 flat and wavy ones.", "lab_check": "This sort missed its lab check, of clean boundaries in metals. The median of three of our higher-energy boundaries stood for a polycrystal. The energies were measured hot, and ours are at 0 K. Works of separation are unchecked.", "our_tests": "These are of samples from all our crystals. Of 62 boundaries searched again, about three times as long and from other seeds, 4 fell by 3 to 5% in energy and no other by over 1%. In 30, grains 1.7 times as thick changed the energy by 1.3% on average (at most 6.5%), and the excess volume by 0.03 Å (10% of its mean). Relaxing 13 again, with no symmetry and the program's own tolerances and test for saddles, left 12 within 0.5%, while one grain of the other transformed. On six, VASP's r²SCAN was within 3% of our DFT code's in the work of separation, and in the energy within 4%, or 0.003 J/m² for a twin of 0.02.", "geometry": {"relation": "The upper grain is the lower one turned by 180° about the boundary's normal.", "disorientation_deg": 46.4, "lower_grain's_directions": {"x": "[11-2]", "y": "[-7 11 2]"}, "r²SCAN_lattice_constants_A": [3.576, 3.576, 3.576], "in_series": ["symmetric tilt about [11-2], at 149.6° (the tilt angle, which is 0° on (1-10))"]}, "boundary_energy_J_m2": {"r²SCAN": 0.962, "PBEsol": 1.019, "RPBE": 0.783}, "work_of_separation_J_m2": {"r²SCAN": 2.62, "PBEsol": 2.74, "RPBE": 1.79}, "agreement": "The methods agree on the sign of the boundary's energy, and span 25% of r²SCAN's value. The methods agree on the sign of the work of separation, and span 36% of r²SCAN's value.", "r²SCAN_form": {"about": "A bond joins atoms within 3.05 Å. An atom is disturbed if its nearest shells, of twelve or more atoms, lie, as a root mean square, over a tenth of the shortest bond from their places in either grain. A hole's radius is the distance from its middle to the nearest nucleus. Counts are for one boundary.", "excess_volume_A3_per_A2": 0.26, "repeat_in_coincidence_cells": 1, "repeat's_area_A2": 34.4, "the_boundary's_plane_is": "a glide plane", "disturbed_atoms_per_nm2": 40.7, "net_bonds_missing_per_nm2": 23.2, "bonds_cut_in_separation_per_nm2": 40.7, "shortest_distances_A": {"bicrystal": {"Cu–Cu": 2.33}, "bulk": {"Cu–Cu": 2.53}}, "roomiest_hole's_radius_A": {"bicrystal": 2.04, "bulk": 1.79}}, "r²SCAN_sites": {"about": "The 7 most disturbed of the boundary's unlike sites, and then the bulk's.", "columns": ["element", "height_over_the_boundary_A", "in_each_repeat", "bonds", "shortest_bond_A", "mean_bond_A", "voronoi_volume_A3", "bader_charge_e"], "rows": [["Cu", 0.52, 2, 9, 2.33, 2.41, 11.5, -0.08], ["Cu", 0.52, 2, 11, 2.48, 2.56, 12.8, 0.03], ["Cu", 1.58, 2, 12, 2.41, 2.57, 12.0, 0.0], ["Cu", 1.33, 2, 11, 2.4, 2.51, 11.8, -0.02], ["Cu", 1.9, 2, 11, 2.42, 2.54, 12.3, 0.01], ["Cu", 1.01, 2, 11, 2.33, 2.54, 12.1, 0.01], ["Cu", 2.29, 2, 11, 2.4, 2.53, 12.2, 0.01], ["Cu", "bulk", null, 12, 2.53, 2.53, 11.4, 0.0]]}, "r²SCAN_other_forms": [{"repeat_in_coincidence_cells": 1, "boundary_energy_J_m2": 0.976, "excess_volume_A3_per_A2": 0.27}, {"repeat_in_coincidence_cells": 2, "boundary_energy_J_m2": 1.002, "excess_volume_A3_per_A2": 0.27}], "r²SCAN_structure": {"about": "The relaxed bicrystal, in Cartesian Å. One boundary lies at z = 12.21, and the other at about 0.", "cell": [[4.379, 0.0, 0.0], [1.46, 7.861, 0.0], [0.0, 0.0, 24.425]], "atoms": ["Cu 4.37 3.59 0.52", "Cu 2.20 2.39 0.52", "Cu 4.39 1.25 1.01", "Cu 2.15 0.02 1.33", "Cu 1.45 6.60 1.58", "Cu 3.64 5.44 1.90", "Cu 1.50 4.20 2.29", "Cu 3.64 2.98 2.69", "Cu 1.47 1.78 2.96", "Cu 3.64 0.53 3.29", "Cu 2.90 7.17 3.61", "Cu 5.10 5.95 3.93", "Cu 2.92 4.75 4.28", "Cu 0.74 3.53 4.63", "Cu 2.92 2.31 4.96", "Cu 0.72 1.08 5.27", "Cu 4.37 7.71 5.59", "Cu 2.18 6.50 5.93", "Cu 4.38 5.29 6.28", "Cu 2.20 4.08 6.62", "Cu 4.39 2.85 6.94", "Cu 2.19 1.63 7.25", "Cu 4.37 0.40 7.58", "Cu 3.65 7.04 7.93", "Cu 1.47 5.84 8.29", "Cu 3.67 4.62 8.61", "Cu 1.46 3.40 8.92", "Cu 3.64 2.15 9.25", "Cu 1.47 0.95 9.52", "Cu 5.07 7.59 9.93", "Cu 2.93 6.35 10.32", "Cu 5.12 5.19 10.63", "Cu 2.96 3.91 10.88", "Cu 0.71 2.68 11.20", "Cu 2.91 1.54 11.69", "Cu 0.74 0.34 11.69", "Cu 1.47 4.27 12.73", "Cu 3.64 5.47 12.74", "Cu 1.44 6.61 13.22", "Cu 3.69 7.84 13.54", "Cu 4.39 1.26 13.80", "Cu 2.20 2.42 14.11", "Cu 4.34 3.66 14.50", "Cu 2.20 4.88 14.91", "Cu 4.37 6.08 15.17", "Cu 2.19 7.33 15.50", "Cu 2.94 0.69 15.82", "Cu 0.74 1.91 16.14", "Cu 2.92 3.11 16.49", "Cu 5.10 4.33 16.85", "Cu 2.92 5.56 17.18", "Cu 5.12 6.78 17.48", "Cu 1.47 0.15 17.80", "Cu 3.65 1.36 18.15", "Cu 1.45 2.57 18.49", "Cu 3.64 3.78 18.83", "Cu 1.45 5.01 19.16", "Cu 3.65 6.24 19.46", "Cu 1.47 7.46 19.79", "Cu 2.19 0.82 20.14", "Cu 4.37 2.02 20.50", "Cu 2.17 3.24 20.82", "Cu 4.37 4.46 21.14", "Cu 2.20 5.71 21.47", "Cu 4.37 6.91 21.73", "Cu 0.77 0.27 22.14", "Cu 2.91 1.51 22.53", "Cu 0.72 2.67 22.84", "Cu 2.88 3.95 23.10", "Cu 5.12 5.18 23.41", "Cu 2.93 6.32 23.90", "Cu 5.10 7.52 23.90"]}, "run_times": ["search for the boundary's low forms, on the learned potential NEP89 (in LAMMPS) and the learned potential PET-MAD, 2 runs: 432 to 473 s each on 16 vCPUs (AMD EPYC).", "r²SCAN relaxation of the bulk, in our DFT code (1 atoms): 13 s on 16 vCPUs (AMD EPYC).", "r²SCAN relaxation of one form of the boundary, with single points of it and of the perfect crystal, in our DFT code, 4 runs (70 to 74 atoms): 193 to 278 s each on 16 vCPUs (AMD EPYC).", "r²SCAN relaxation of one form of the boundary, with single points of it and of the perfect crystal, in our DFT code (146 atoms): 322 s on 32 vCPUs (AMD EPYC).", "r²SCAN single points of the bicrystal and the perfect crystal, in our DFT code, 2 runs (70 to 72 atoms): 451 to 835 s each on 16 vCPUs (AMD EPYC).", "search for the weakest cut, on the learned potential PET-MAD (72 atoms): 90 s on 16 vCPUs (AMD EPYC).", "r²SCAN relaxation and single point of the cleaved cell, in our DFT code (72 atoms): 792 s on 16 vCPUs (AMD EPYC).", "PBEsol relaxation of the bulk, in our DFT code (1 atoms): 12 s on 16 vCPUs (AMD EPYC).", "PBEsol single points of the bicrystal and the perfect crystal, in our DFT code (72 atoms): 406 s on 16 vCPUs (AMD EPYC).", "PBEsol single point of the cleaved cell, in our DFT code (72 atoms): 484 s on 16 vCPUs (AMD EPYC).", "RPBE relaxation of the bulk, in our DFT code (1 atoms): 13 s on 16 vCPUs (AMD EPYC).", "RPBE single points of the bicrystal and the perfect crystal, in our DFT code (72 atoms): 334 s on 16 vCPUs (AMD EPYC).", "RPBE single point of the cleaved cell, in our DFT code (72 atoms): 407 s on 16 vCPUs (AMD EPYC).", "r²SCAN single points of the bicrystal and the perfect crystal, in our DFT code (146 atoms): 993 s on 32 vCPUs (AMD EPYC)."]}